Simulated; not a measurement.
{"film": "amorphous In–Ga–Zn oxide (In:Ga:Zn = 1:2:1)", "defect": "one added H", "series": "Added H atoms in amorphous In–Ga–Zn oxide (In:Ga:Zn = 1:2:1), from site to site", "method": "Plane-wave PAW DFT in our DFT code, at the one k-point (¼, ¼, ¼) and at the film's own fixed lattice. r²SCAN found the structures, with the middle of a smooth cutoff at 330 eV in the searches and then at 540 eV. HSE06, DD-PBE0 and HISS are single points at those structures, at 510 eV. DD-PBE0 has 1/ε∞ = 0.287 of exact exchange, by the film's calculated ε∞, and HISS is a double range-separated hybrid. An even number of electrons was relaxed without spin, and then tested for a lower magnetic state in r²SCAN, but in the hybrids only at saddles with a narrow gap. \"HSE06, relaxed\" is no single point, but has each structure converged again in HSE06. At each charge DFT relaxed starting structures about the site, and for a full shell that stayed there a learned potential proposed more. The lowest form at the site was taken, which needn't be the lowest in the cell. Where hops were searched, it then settled, step by step, into any lower minimum that it reaches with its electrons kept, either over less than 0.2 eV or, if that minimum is no hop away, by a way no higher than its lowest hop. Values are for the settled form unless they say otherwise. H was searched throughout one sphere, of radius 3.5 Å about an O, so its forms lie at different places. At +1 it's a hydroxyl. At −1 it was searched as H⁻ on metal, and separately as a hydroxyl beside two electrons that metals trap within 4.2 Å of the H, and a level takes the lower of those in each method unless it says otherwise. That second search mostly began by drawing two metals together as the O between them made way. It had no learned potential, hops or settling, so how fast its form arises is unknown, and charge 0 wasn't started from it. A formation energy has the Fermi level at the conduction edge, counts O from ½O₂ and H from ½H₂ at rest, and has Kumagai and Oba's correction for a charge's images. A level (q/q′) is the Fermi level at which those charges tie. Levels are counted from the same method's conduction edge in the perfect cell, with its atoms at rest, so a negative one is in the gap and a positive one in the band. That edge is at Γ, from a 2×2×2 mesh. Electrons that spread over more than a quarter of the atoms are the band's, and give no value. Atoms' shares and charges, lengths and harmonic wavenumbers are r²SCAN's. A free energy adds the ideal gas and three modes for each atom that comes or goes, and no other change in the film's vibrations or edges. To see whether the glass itself had relaxed, each full shell's form was undone, with any missing O put back in the best of up to 25 holes. A form one hop away wasn't, and may include such a gain. It's the end of one of the lowest few hops, and others may end lower. In, Ga and Zn count as bonded to O within 2.65, 2.35 and 2.5 Å, and to H within 2.45, 2.2 and 2.25. A bond to O is broken or made if it passes that by 0.15 Å on both sides. Coordinates are in Å from the O, the vacant site, the H or the middle of two H.", "film's_making": "The film is modelled by 8 cubic, periodic and stoichiometric cells of 171 atoms, with no surface and no hydrogen of their own. A learned potential cooled each from a melt, at 10 K/ps from 1,900 to 700 K, at no pressure. r²SCAN relaxed the cells to zero pressure, though a cube keeps a shear stress of about 1 GPa, and aged them: it put a vacancy (neutral, and +2) or a proton at each O, or a hydride beside each metal atom, relaxed, undid that and relaxed again, and kept any form that was over 0.04 eV lower with no O–O or metal–metal bond. A wider search can still find lower ones. A sputtered or ALD film isn't made so, and its structure may differ.", "known_errors": "At 34 sites r²SCAN's search was repeated with twice the effort and another seed. Of their 60 forms, 49 kept their energy within 0.05 eV. Seven came out lower, by up to 0.4 eV (about 30% of r²SCAN's gap), and four higher, by up to 0.75. Forms in five compositions were relaxed again in cells eight times as large, in r²SCAN at the lower cutoff and with no new search. Some bare vacancies then gave their electrons to the band, and fell by 0.4 to 1.5 eV (30% of r²SCAN's gap or more), so the small cell can hold forms that a film wouldn't. They were all three neutral ones whose filled level lay within 0.3 eV of the conduction edge, three of 13 from there to 0.7, and seven of nine at +1 within 0.6, but none of 13 deeper forms. With electrons kept at the defect, 39 levels moved by 0.05 eV (root mean square; 4% of that gap), and 81 formation energies by 0.06, but 20 others, in which more than five atoms move over 0.5 Å, by 0.18 (15%). At the same structures, 16 r²SCAN levels differed in VASP by 0.04 eV, and 40 formation energies by 0.07 (root mean squares; 3 and 5% of the gap). From each method's conduction edge, 29 levels lay on average 0.57 eV higher in r²SCAN than in the RPA with G₀W₀'s edge, and 0.40 higher in HSE06 (19 and 14% of G₀W₀'s gap). DD-PBE0's and HISS's differed from the RPA's by 2 and 5% of it (root mean squares), though their gaps are 17% wider. Those tests were made before the hydroxyl was searched at −1. With about twice the starts its energy stayed within 0.05 eV at 17 of 24 sites, fell at six, by up to 0.3 eV (about 25% of r²SCAN's gap), and rose at one, by 0.4. A site then also starts from the whole cell's other minima, which lowered about one in eight, by a median of 0.3 eV and up to 1.2. Others may be missed by as much. In cells eight times as large, 20 forms with two electrons trapped beside one H were relaxed again too. Five of the nine whose filled level lay over r²SCAN's conduction edge or within 0.3 eV of it gave them to the band, but none of 11 deeper ones. With their electrons kept, their levels moved by 0.05 eV (root mean square; 3% of r²SCAN's gap). With the hydroxyl, 13 r²SCAN levels differed in VASP by 0.02 eV (2% of the gap), and 11 lay on average 0.57 eV over the RPA's, HSE06's 0.36 over, DD-PBE0's 0.04 under and HISS's 0.06 over (19, 12, 1 and 2% of G₀W₀'s gap). The correction for images puts its whole charge at the H, which by a model of two point charges lowers its level by about 0.02 eV.", "lab_check": "We found no measured thermodynamic level or formation energy of this defect in an amorphous film, so those and their trends with composition are unchecked. r²SCAN and HSE06 make H a shallow donor in crystalline ZnO, In₂O₃ and β-Ga₂O₃, as H or muonium is observed to be, while DD-PBE0 and HISS put its (+1/−1) level 0.3 eV under β-Ga₂O₃'s conduction edge. In dense amorphous InGaZnO₄ each method makes the lowest H⁺ stabler than the lowest H⁻ up to the conduction edge, in all eight cells, and in HSE06 no neutral atom was stable at any of 58 sites, as measured carriers and muons imply. A hydroxyl beside two trapped electrons, which was searched after that check, is stabler than the cell's lowest H⁺ at the edge in one of them in DD-PBE0 and HISS, and in none in r²SCAN or HSE06. With no bar set, H⁻'s filled level there (at the 50 or so sites where it stood out from the valence band) was on average 27% shallower in HSE06 than a measured state that grows with H but may be OH's, and 3 to 6% deeper in HISS and DD-PBE0. Five of hydrogen's harmonic wavenumbers in crystalline ZnO and In₂O₃ were 5.3% from measured ones in r²SCAN (root mean square, with the stretches' anharmonicity taken out), which just misses our bar of 5%. HSE06's gap of amorphous InGaZnO₄ is 21% under measured ones, and DD-PBE0's and HISS's are 8 to 9% over.", "cell": {"atoms": "In18 Ga36 Zn18 O99", "side_Å": 12.83, "film's_density_g/cm³": 5.66}, "site": "cell 3, site 150, an O that was chosen at random, apart from its cell's others", "cell's_gap_eV": {"r²SCAN": 1.67, "HSE06": 2.81, "DD-PBE0": 3.88, "HISS": 3.77, "HSE06, relaxed": 2.84}, "calculated_static_permittivity_in_the_correction": 12.2, "charges": [{"charge": "+1", "starting_structures": "58, of which 16 went to another place or bonding", "hydrogen_is": "a hydroxyl", "hydrogen": [{"nearest_O_Å": 0.973, "next_O_Å": 2.09, "between_those_O_Å": 2.71, "nearest_O's_metals": "Zn at 2.03 Å (4 O), In at 2.14 Å (6 O), In at 2.44 Å (6 O)", "Bader_charge_e": 0.59}], "from_the_chosen_site_Å": 2.06, "film's_change": {"furthest_move": "Ga by 2.03 Å", "move_over_0.5_Å": "1 Ga, 8 O and 1 Zn", "bonds_broken": "2 In–O, 3 Ga–O and 1 Zn–O", "bonds_made": "3 Ga–O and 2 Zn–O"}, "atoms_within_3.5_Å_xyz": "H 0.00 0.00 0.00; O -0.13 0.82 0.50; O 1.28 -1.49 0.72; Zn -1.89 0.47 1.45; O -1.55 -1.45 1.44; In 1.83 0.18 1.81; In 0.85 2.43 -0.52; O -0.29 -1.54 -2.17; O -0.03 1.56 -2.35; Ga -0.06 -2.55 1.45; O 2.61 1.34 0.17; Ga 0.66 -0.07 -2.97; Ga -2.12 -1.23 -2.32; O 0.52 0.93 3.22; O -3.15 -1.06 -0.79", "H's_wavenumbers_cm⁻¹": [3611, 1008, 628], "formation_energy_eV": {"r²SCAN": -1.0, "HSE06": -0.87, "DD-PBE0": -0.47, "HSE06, relaxed": -0.83}, "of_which_the_images'_correction_in_r²SCAN_eV": 0.13}, {"charge": "0", "searched_without": "any start from the hydroxyl beside trapped electrons, which with one electron may be a form too, and the lowest", "starting_structures": "2, of which 2 gave electrons to the conduction band", "no_form": "r²SCAN found none here, and the hybrids weren't tried."}, {"charge": "−1", "searched_as": "H⁻ on metal", "starting_structures": "45, of which 7 gave electrons to the conduction band and 14 went to another place or bonding", "hydrogen_is": "H on metal", "hydrogen": [{"nearest_O_Å": 2.477, "its_metals": "Zn at 1.82 Å (4 O), In at 1.90 Å (5 O)", "Bader_charge_e": -0.45}], "from_the_chosen_site_Å": 2.84, "film's_change": {"furthest_move": "O by 0.81 Å", "move_over_0.5_Å": "2 O", "bonds_broken": "1 In–O", "bonds_made": "1 Ga–O and 1 Zn–O"}, "atoms_within_3.5_Å_xyz": "H 0.00 0.00 0.00; Zn -0.05 0.51 -1.75; In -1.66 0.47 0.80; O -1.31 1.93 -0.82; O 0.36 -1.42 -2.01; O -0.38 1.65 2.21; Zn -1.00 -2.43 -1.04; O -2.53 -1.26 -0.34; O -1.13 -0.96 2.44; O 1.63 2.45 -0.35; Ga 2.60 1.38 0.74; O 2.45 -0.05 1.95; Zn -0.20 3.23 0.11; O 3.26 -0.02 -0.37; O -1.69 0.03 -2.98; O -0.73 -3.32 0.62; Ga -0.28 0.30 3.44", "H's_wavenumbers_cm⁻¹": [1280, 1016, 700], "highest_filled_Kohn–Sham_level_with_over_8%_on_H,_where_near_or_over_the_valence_edge_eV": {"r²SCAN": -0.91, "HSE06": -1.83, "DD-PBE0": -2.84, "HISS": -2.6, "HSE06, relaxed": -1.91}, "formation_energy_eV": {"r²SCAN": 1.41, "HSE06": 1.17, "DD-PBE0": 0.68, "HISS": 0.71, "HSE06, relaxed": 1.13}, "of_which_the_images'_correction_in_r²SCAN_eV": 0.13, "a_lower_form_one_hop_away": {"hop": "H moves among the metals", "barrier_in_r²SCAN_eV": 0.43, "formation_energy_eV": {"r²SCAN": 1.31, "HSE06": 1.19, "DD-PBE0": 0.74, "HISS": 0.93, "HSE06, relaxed": 1.16}}, "to_add_for_a_free_energy_eV": {"for its H, against 0.05 bar of H₂": {"100 °C": 0.3}}}, {"charge": "−1", "searched_as": "a hydroxyl beside two trapped electrons", "starting_structures": "93, of which 39 gave electrons to the conduction band, 18 went to another place or bonding and 5 trapped their charge elsewhere in the film", "hydrogen_is": "a hydroxyl", "hydrogen": [{"nearest_O_Å": 0.975, "next_O_Å": 1.82, "between_those_O_Å": 2.76, "nearest_O's_metals": "Ga at 1.93 Å (5 O), In at 2.33 Å (4 O)", "Bader_charge_e": 0.6}], "trapped_electrons": {"of_the_highest_filled_level": "In with 4 O has 23% (and gains 0.70 e), Zn with 3 O has 15% (and gains 0.32 e)", "closest_of_those_metals": "In–Zn at 2.57 Å, against 3.15 in the perfect film"}, "from_the_chosen_site_Å": 2.97, "film's_change": {"furthest_move": "O by 1.15 Å", "move_over_0.5_Å": "1 O and 1 In", "bonds_broken": "1 Zn–O", "bonds_made": "1 Ga–O"}, "atoms_within_3.5_Å_xyz": "H 0.00 0.00 0.00; O 0.58 -0.02 0.78; O -1.44 0.25 -1.09; Ga -1.86 1.69 0.09; Ga 0.41 1.27 2.21; Zn 1.34 1.67 -1.56; In 2.77 0.24 0.03; O -1.40 1.58 1.86; Ga -2.61 -1.06 -0.36; O -0.32 2.73 -0.78; O -2.03 -2.25 0.88; O -0.34 -2.67 -1.73; Zn -0.41 -3.22 0.23; O 1.54 -0.01 3.04; O 0.61 1.04 -3.26; O 0.33 -2.79 2.07", "H's_wavenumbers_cm⁻¹": [3485, 999, 787], "trapped_electrons'_Kohn–Sham_level_eV": {"r²SCAN": 0.06, "HSE06": -0.44, "DD-PBE0": -1.33, "HISS": -0.87}, "formation_energy_eV": {"r²SCAN": 1.18, "HSE06": 1.09, "DD-PBE0": 0.73, "HISS": 1.09, "HSE06, relaxed": 1.04}, "of_which_the_images'_correction_in_r²SCAN_eV": 0.1, "relaxed_at_+1,_in_r²SCAN_at_the_lower_cutoff": {"over_the_form_given_at_+1_eV": 0.54, "film's_furthest_atom_from_its_first_place_Å": 0.49}}], "level_(+1/−1)_from_the_conduction_edge_eV": {"r²SCAN": 1.09, "HSE06": 0.98, "DD-PBE0": 0.57, "HISS": 0.69, "HSE06, relaxed": 0.94}, "that_level_with_each_form_at_−1_eV": {"searched as H⁻ on metal": {"r²SCAN": 1.21, "HSE06": 1.02, "DD-PBE0": 0.57, "HISS": 0.69, "HSE06, relaxed": 0.98}, "searched as a hydroxyl beside two trapped electrons": {"r²SCAN": 1.09, "HSE06": 0.98, "DD-PBE0": 0.6, "HISS": 0.88, "HSE06, relaxed": 0.94}}, "that_level_with_the_lower_forms_one_hop_away_eV": {"r²SCAN": 1.09, "HSE06": 0.98, "DD-PBE0": 0.6, "HISS": 0.8, "HSE06, relaxed": 0.94}, "stable_charge_at_the_conduction_edge,_before_any_hop": {"r²SCAN": "+1", "HSE06": "+1", "DD-PBE0": "+1", "HISS": "+1", "HSE06, relaxed": "+1"}, "those_methods_agree_on_it": true, "notes": ["In the first form at −1, the film doesn't go back once the defect is undone, but in r²SCAN stays 0.05 eV over where it began.", "In the second form at −1, in r²SCAN, the highest filled level lies over the conduction edge or within 0.3 eV of it, so in a larger cell the band may take its electrons.", "In the second form at −1, a start whose charge was trapped further off, and so doesn't count as this defect's, lay 0.4 eV lower in the search."], "note_on_the_runs": "A run of rough relaxations has up to four, with the time of all and the steps of the longest.", "run_times": ["rough r²SCAN relaxations of a search, in our DFT code, 33 runs (171 to 172 atoms): 50 to 604 s each on 8 vCPUs (AMD EPYC, Intel Xeon).", "relaxations with a learned potential, and not DFT, 2 runs (172 atoms): 5 to 7 s each on one shared H100.", "r²SCAN relaxation and single point, in our DFT code, 5 runs (171 to 172 atoms): 212 to 421 s each on 8 vCPUs (AMD EPYC, Intel Xeon).", "single points in HSE06, DD-PBE0, HISS, with the search for lower states, in our DFT code, 3 runs (171 to 172 atoms): 42 to 71 s each on one H200.", "HSE06 relaxation and single point, in our DFT code, 3 runs (171 to 172 atoms): 20 to 29 s each on one H200.", "r²SCAN force constants by finite differences, in our DFT code, 3 runs (172 atoms): 238 to 540 s each on 8 vCPUs (AMD EPYC).", "the molecule H₂ in each method, in our DFT code (2 atoms): 43 s on one H200.", "rough r²SCAN relaxations of a search, in our DFT code, 26 runs (171 to 172 atoms): 99 to 2,684 s each on 4 vCPUs (AMD EPYC, Intel Xeon).", "single points in HSE06, DD-PBE0, HISS, with the search for lower states, in our DFT code (172 atoms): 60 s on one H100.", "HSE06 relaxation and single point, in our DFT code (172 atoms): 23 s on one H100.", "r²SCAN relaxation and single point, in our DFT code (171 atoms): 15 s on one H200.", "single points in r²SCAN, HSE06, DD-PBE0, HISS, with the search for lower states, in our DFT code (171 atoms): 118 s on one H200.", "single points in HSE06, with the search for lower states, in our DFT code (171 atoms): 37 s on one H200."]}